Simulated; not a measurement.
{"formula": "PbAs4Te7", "space_group": "P-3m1", "property": "orbital make-up of the electronic states", "method": {"name": "r²SCAN+rVV10, with Löwdin's projections of the states", "program": "our DFT code", "known_error": "In our tests on 61 crystals, our DFT code and VASP agreed within 0.05 eV on a centre and 1 point on a share nine times in ten, but another choice of orbitals often changes a share by 10 to 60% of itself, and typically moves a centre by 0.1 eV, or by 0.3 for an early metal's d and 0.7 for a metal's p."}, "notes": ["Our DFT code projects the states on free atoms' orbitals, made orthogonal by Löwdin's method, and our own script averages over energy, so counts and shares are approximate.", "A shell's centre is the mean energy of the middle 80% of its filled states, over all its element's atoms, and its marks are the means around their 10% and 90% points. Its count includes its share of the bonds, so a formally empty shell has one too.", "Energies are from the valence-band top, and states are counted down to −17 eV. A shell may have gaps between its marks, so its centre is a mean and needn't be a level. Weight in a distant band can pull a mark far out, and the centre too.", "The shares of the highest filled and the lowest empty state are means over any states that are degenerate with them. Those within 0.3 eV can differ, since a flatter band nearby can outweigh that state.", "The rest of the states lies in shells that aren't named, such as most elements' outer s, or in no orbital, as between the atoms.", "These states are calculated without spin–orbit coupling, which would split Pb 6p and Te 5p, and could mix or swap the make-up of the band edges.", "The remaining notes are on the crystal's structure and ground state.", "The ground state's two gaps alone don't show whether spin–orbit coupling has inverted the bands.", "Without spin–orbit coupling, the gap in r²SCAN+rVV10 of a compound of Pb, Bi or Po can be far wider than the real one, as it is in PbTe and Bi₂Te₃.", "With spin–orbit coupling a gap in r²SCAN+rVV10 is usually too narrow, unless the bands are inverted, so it needn't be nearer the real one than the gap without."], "structure": {"cell": {"a": 4.125, "c": 23.635}, "sites": [["Pb", "1a", 0, 0, 0], ["As", "2d", "1/3", "2/3", 0.1667], ["As", "2d", "1/3", "2/3", 0.4235], ["Te", "1b", 0, 0, 0.5], ["Te", "2c", 0, 0, 0.2312], ["Te", "2d", "1/3", "2/3", 0.6427], ["Te", "2d", "1/3", "2/3", 0.9103]], "relaxed_in": "r²SCAN+rVV10", "starting_structure": "a calculated one from the Alexandria database"}, "values": {"filled_shells": {"Pb 6s": {"electrons_per_atom": 1.9, "centre_eV": -7.89, "lower_mark_eV": -10.9, "upper_mark_eV": -2.1}, "Pb 6p": {"electrons_per_atom": 1.9, "centre_eV": -3.77, "lower_mark_eV": null, "upper_mark_eV": -1.3}, "As 4s": {"electrons_per_atom": 1.9, "centre_eV": -10.73, "lower_mark_eV": -13.5, "upper_mark_eV": -3.1}, "As 4p": {"electrons_per_atom": 3.0, "centre_eV": -4.12, "lower_mark_eV": -9.2, "upper_mark_eV": -2.1}, "Te 5s": {"electrons_per_atom": 1.9, "centre_eV": -11.08, "lower_mark_eV": -13.2, "upper_mark_eV": -6.9}, "Te 5p": {"electrons_per_atom": 4.1, "centre_eV": -2.67, "lower_mark_eV": -6.4, "upper_mark_eV": -0.7}}, "shares_within_0.3_eV_of_the_valence_band_top_percent": {"Te 5p": 79, "As 4s": 9, "As 4p": 6, "Pb 6s": 2, "Te 5s": 1, "Pb 6p": 1, "the rest": 2}, "shares_within_0.3_eV_of_the_conduction_band_bottom_percent": {"As 4p": 46, "Te 5p": 40, "Te 5s": 5, "Pb 6p": 4, "As 4s": 1, "the rest": 4}, "shares_of_the_highest_filled_state_percent": {"Te 5p": 81, "As 4s": 8, "Pb 6s": 4, "As 4p": 3, "Te 5s": 1, "the rest": 2}, "shares_of_the_lowest_empty_state_percent": {"As 4p": 47, "Te 5p": 36, "Te 5s": 8, "Pb 6p": 4, "As 4s": 1, "the rest": 3}}, "ground_state": {"method": "r²SCAN+rVV10", "program": "our DFT code", "energy_above_hull_meV_per_atom": 37, "magnetic_order": "none"}, "notes_on_the_results": {"notes": ["Part of Pb 6p lies far down, among the s bands, which pull its lower mark down to −11.2 eV, so that isn't given as a value."]}, "run_times": {"this_property": ["Our DFT code, r²SCAN+rVV10 single point with density of states (12 atoms, 192 k-points, 768-point k-mesh for the density of states): 48 s on 16 vCPUs (Intel Xeon)."]}}